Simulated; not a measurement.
{"formula": "Sr8MgGa2", "space_group": "C2/m", "property": "plasma frequency and Fermi velocity", "method": {"name": "r²SCAN", "program": "The DFT code and BoltzTraP2 26.3.1", "known_error": "In our tests on 28 metals, its plasma frequencies missed the measured ones by 13% in the median and were mostly too high, most of all in the magnets Fe and FeSn, at 1.7 and 2.6 times the measured."}, "notes": ["BoltzTraP2 interpolated the bands from 1008 irreducible k-points. The sums over the Fermi surface are at 300 K, without spin–orbit coupling. The plasma frequency is Drude's, unscreened. All electrons are taken to have one mean free path λ, which isn't calculated. Correlations that make electrons heavier are left out.", "These are the figures of the magnetic order that is given, and can change much with that order."], "caution": "The crystal's structure or ground state is in some doubt; see the notes after the results.", "structure": {"cell": {"a": 10.231, "b": 15.111, "c": 6.267, "beta": 103.73}, "sites": [["Sr", "4g", 0, 0.2456, 0], ["Sr", "4i", 0.3777, 0, 0.2071], ["Sr", "8j", 0.194, 0.1338, 0.5869], ["Mg", "2a", 0, 0, 0], ["Ga", "4h", 0, 0.3181, 0.5]], "relaxed_in": "r²SCAN", "starting_structure": "a calculated one from the Alexandria database"}, "values": {"plasma_frequency_eV": 1.42, "rms_fermi_velocity_1e5_m_per_s": 2.69, "resistivity_times_mean_free_path_1e-16_ohm_m2": 71.5, "lowest_plasma_frequency_eV": 1.38, "highest_plasma_frequency_eV": 1.5, "resistivity_times_mean_free_path_along_best_axis_1e-16_ohm_m2": 65.7, "resistivity_times_mean_free_path_along_worst_axis_1e-16_ohm_m2": 75.0, "spin_polarisation_of_current_percent": 87}, "ground_state": {"method": "r²SCAN", "program": "dft", "energy_above_hull_meV_per_atom": 56, "magnetic_order": "ferrimagnetic"}, "notes_on_the_results": {"notes": ["The plasma frequency is 1.50 eV at 2° from [10−1] and 1.38 across that direction, with a root mean square of 1.42.", "The resistivity times λ is 65.7 × 10⁻¹⁶ Ω m² along [10−1], 74.5 along b and 75.0 at 27° from [101], with a harmonic mean of 71.5.", "The mean plasma frequency is 0.36 eV for the spin of the positive moments and 1.37 eV for the spin of the negative moments, which add in squares. In these sums the two spins have 0.03 and 0.43 states per eV and atom, with root-mean-square velocities of 2.70 and 2.69 × 10⁵ m/s. With one relaxation time, the current's spin polarisation is 87%, in favour of the spin of the negative moments.", "The remaining notes are on the crystal's structure and ground state.", "DFT often gives a metal weak moments that the real one lacks, so this one's may not be real."]}, "run_times": {"this_property": ["r²SCAN single point with band energies, 7 runs (11 atoms, 192 k-points, spin-polarised): from 54 s (bands at 320 k-points) to 4.4 min (bands at 1,008 k-points) on 16 vCPUs, summing to 13 min.", "BoltzTraP2, band interpolation and Boltzmann transport, 4 runs (11 atoms, 14 bands): from 3 s (361 irreducible k-points) to 7 s (1,008 irreducible k-points) on 4 vCPUs, summing to 19 s.", "Together these used 3.6 vCPU-hours."]}}